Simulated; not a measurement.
{"formula": "RbOsBr6", "space_group": "R-3m", "property": "effective masses", "method": {"name": "r²SCAN+rVV10 without spin–orbit coupling or phonons, as the bare bands' conductivity masses, averaged over each edge's carriers at 300 K", "program": "The DFT code and BoltzTraP2 26.3.1"}, "notes": ["A carrier's mass is the harmonic mean over directions.", "The distance to the next band is the least at one k-point, among the states within 0.1 eV of the edge.", "Spin–orbit coupling on its heavy atoms can change the masses markedly.", "The moments are held in their order, which a real crystal may have lost at 300 K. Another order, even of nearly the same energy, can halve or double a heavy mass.", "The remaining notes are on the crystal's structure and ground state.", "Without a U, the gap in r²SCAN+rVV10 of a compound with moments on an open d shell can be several times too narrow.", "The magnetic orders were compared without spin–orbit coupling, which is strong on Os, and can change which is lowest.", "r²SCAN+rVV10 can choose the wrong magnetic order, or give one to a crystal that really has none."], "caution": "Some of these results are doubtful; see the notes after them.", "structure": {"cell": {"a": 9.986, "c": 8.742}, "sites": [["Rb", "3a", 0, 0, 0], ["Os", "3b", 0, 0, 0.5], ["Br", "18h", 0.1162, 0.8838, 0.6632]], "relaxed_in": "r²SCAN+rVV10", "starting_structure": "a calculated one, made by putting other elements into a structure from the Materials Project or the Crystallography Open Database and relaxing it with the learned potential PET-OMat"}, "values": {"electron_mass_mₑ": 6.0, "electron_masses_by_direction_mₑ": {"in the ab plane": 5.6, "along c": 7.3}, "electron_density_of_states_mass_mₑ": 6.6, "effective_density_of_conduction_states_at_300_K_per_cm3": 4.2e+20, "distance_to_the_next_conduction_band_of_its_spin_eV": 0.04, "hole_mass_mₑ": 1.3, "hole_masses_by_direction_mₑ": {"in the ab plane": 1.0, "along c": 3.3}, "hole_density_of_states_mass_mₑ": 1.4, "effective_density_of_valence_states_at_300_K_per_cm3": 4.3e+19, "distance_to_the_next_valence_band_of_its_spin_eV": 0.29}, "ground_state": {"method": "r²SCAN+rVV10", "program": "dft", "energy_above_hull_meV_per_atom": 10, "magnetic_order": "antiferromagnetic"}, "notes_on_the_results": {"notes": ["The gap of these bands, 0.65 eV, is well under HSE06's, 1.32, so their edges may be other states than the real ones, or have other shapes.", "The magnetic cell is twice as large as the crystal's primitive cell. That folds the bands, so the next band can be the same one, brought from another wavevector."], "on_the_method": {"known_error": "We have no test on magnets or on bands as narrow as its electrons', whose masses depend strongly on the functional, and whose real carriers often hop as small polarons."}}, "run_times": {"this_property": ["r²SCAN+rVV10 single point with band energies, 5 runs (16 atoms, 80 k-points, spin-polarised): from 13 s (bands at 19 k-points) to 89 s (bands at 320 k-points) on 16 vCPUs (Intel Xeon), summing to 4.1 min.", "BoltzTraP2, band interpolation and Boltzmann transport (16 atoms, 14 bands, 158 irreducible k-points): 4 s on 4 vCPUs (AMD EPYC).", "Together these used 66 vCPU-minutes."]}}